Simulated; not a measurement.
{"formula": "Ba14Cu2In4N7", "space_group": "P2/m", "property": "relaxed structure and formation energy", "method": {"name": "r²SCAN+rVV10", "program": "dft"}, "notes": ["The hull is built from a list of measured and predicted phases of these elements, in the same method. Most of those were relaxed by a learned potential and then loosely by DFT, which in a few left the potential's cell as it was.", "In our tests the cohesive energies of 22 transition metals missed by 0.4 eV per atom on average, and a compound carries its elements' errors in proportion.", "A label such as Ba1 counts that element's sites, in the structure's order.", "The formation energy is relative to bcc Ba, fcc Cu, fcc In and N₂ molecules.", "Our list of phases has no other structure of this formula, so none was compared.", "r²SCAN+rVV10 can give a metal moments that are too large, or that the real one lacks, and can choose the wrong order."], "caution": "Some of these results are doubtful; see the notes after them.", "structure": {"cell": {"a": 9.206, "b": 8.061, "c": 21.632, "beta": 102.27}, "sites": [["Ba", "1a", 0, 0, 0], ["Ba", "1b", 0, 0.5, 0], ["Ba", "2k", 0, 0.2494, 0.5], ["Ba", "2m", 0.1146, 0, 0.1981], ["Ba", "2m", 0.2463, 0, 0.4116], ["Ba", "2m", 0.3353, 0, 0.5922], ["Ba", "2m", 0.414, 0, 0.7882], ["Ba", "2n", 0.2494, 0.5, 0.4169], ["Ba", "2n", 0.3293, 0.5, 0.591], ["Ba", "4o", 0.0766, 0.2573, 0.6899], ["Ba", "4o", 0.2491, 0.2498, 0.8915], ["Ba", "4o", 0.3395, 0.2667, 0.0865], ["Cu", "1d", 0.5, 0, 0], ["Cu", "1e", 0.5, 0.5, 0], ["Cu", "2l", 0.5, 0.2423, 0.5], ["In", "2n", 0.1436, 0.5, 0.1967], ["In", "2n", 0.4337, 0.5, 0.7794], ["In", "4o", 0.3708, 0.3014, 0.2835], ["N", "2m", 0.0573, 0, 0.6171], ["N", "2m", 0.1482, 0, 0.8051], ["N", "2m", 0.4807, 0, 0.9128], ["N", "2n", 0.047, 0.5, 0.6021], ["N", "2n", 0.2947, 0.5, 0.9945], ["N", "4o", 0.3008, 0.2407, 0.5025]], "relaxed_in": "r²SCAN+rVV10", "before_relaxation": {"source": "a measured one from the Crystallography Open Database", "space_group": "P2/m", "cell": {"a": 9.322, "b": 8.009, "c": 21.651, "beta": 102.26}, "sites": [["Ba", "1a", 0, 0, 0], ["Ba", "1b", 0, 0.5, 0], ["Ba", "2k", 0, 0.2381, 0.5], ["Ba", "2m", 0.1074, 0, 0.1841], ["Ba", "2m", 0.2506, 0, 0.4106], ["Ba", "2m", 0.3376, 0, 0.5928], ["Ba", "2m", 0.4158, 0, 0.789], ["Ba", "2n", 0.2508, 0.5, 0.4155], ["Ba", "2n", 0.336, 0.5, 0.5927], ["Ba", "4o", 0.077, 0.2458, 0.6983], ["Ba", "4o", 0.2441, 0.2413, 0.898], ["Ba", "4o", 0.3269, 0.2527, 0.0807], ["Cu", "1d", 0.5, 0, 0], ["Cu", "1e", 0.5, 0.5, 0], ["Cu", "2l", 0.5, 0.2471, 0.5], ["In", "2n", 0.1479, 0.5, 0.1943], ["In", "2n", 0.4435, 0.5, 0.7806], ["In", "4o", 0.364, 0.2939, 0.2816], ["N", "2m", 0.0525, 0, 0.6139], ["N", "2m", 0.1402, 0, 0.7925], ["N", "2m", 0.4673, 0, 0.911], ["N", "2n", 0.047, 0.5, 0.6031], ["N", "2n", 0.293, 0.5, 0.994], ["N", "4o", 0.2995, 0.245, 0.5041]]}}, "values": {"formation_energy_eV_per_atom": -0.577, "energy_above_hull_meV_per_atom": 51, "cohesive_energy_eV_per_atom": 3.67, "band_gap_eV": 0.0, "states_at_fermi_level_per_eV_per_atom": 0.15, "unenhanced_sommerfeld_coefficient_mJ_per_K2_per_mol_of_atoms": 0.36, "density_g_per_cm3": 5.52, "volume_Å3_per_atom": 29.05, "magnetic_order": "antiferromagnetic", "kind_of_order_is_decided_in_this_method": true, "net_moment_μB_per_formula_unit": 0.0, "dimensions_of_bonding": 3, "is_polar": false, "nearest_neighbours_Å": {"Cu–N": 1.85, "Ba–N": 2.41, "In–In": 2.95, "Ba–Ba": 3.58}, "neighbours": {"Ba1": "12 Ba at 3.93 to 4.19 Å", "Ba2": "2 N at 2.74 Å (180° apart) and 10 Ba (4 at 3.78, 2 at 4.03 and 4 at 4.14 Å)", "Ba3": "6 N (2 at 2.76, 2 at 2.96 and 2 at 3.19 Å) [BaN₆ octahedron, uneven bonds, angles 82 to 102°]", "Ba4": "1 N at 2.41 Å, 4 In (2 at 3.61 and 2 at 4.04 Å) and 8 Ba at 3.88 to 4.29 Å", "Ba5 and Ba6": "3 N at 2.71 to 2.73 Å [BaN₃, with angles of 91, 100 and 101°]", "Ba7": "2 N at 2.55 and 2.63 Å (83° apart), 2 Ba at 3.58 Å and 2 In at 3.68 Å", "Ba8": "3 N (1 at 2.67 and 2 at 2.77 Å), 2 Cu at 3.33 Å, 2 In at 3.68 Å and 3 Ba (1 at 3.68 and 2 at 3.79 Å)", "Ba9": "3 N (1 at 2.66 and 2 at 2.81 Å), 2 Cu at 3.46 Å, 1 Ba at 3.68 Å and 2 In at 3.79 Å", "Ba10": "3 N (1 at 2.59, 1 at 2.70 and 1 at 3.20 Å, the nearest two 100° apart) [BaN₃, flat, with angles of 86, 100 and 172°]", "Ba11": "3 N (1 at 2.77, 1 at 2.90 and 1 at 2.97 Å), 2 Cu at 3.55 Å, 8 Ba at 3.58 to 4.14 Å and 1 In at 3.82 Å", "Ba12": "2 N at 2.71 Å (124° apart), 2 Cu at 3.23 and 3.39 Å, 2 In at 3.71 and 3.78 Å and 5 Ba at 3.72 to 3.93 Å", "Cu1, Cu2 and Cu3": "2 N at 1.85 to 1.87 Å (179 to 180° apart)", "In1": "2 In at 2.97 Å (65° apart) and 2 Ba at 3.78 Å", "In2": "2 In at 2.95 Å (66° apart) and 4 Ba (2 at 3.71 and 2 at 3.82 Å) [1 more In at 3.82 Å]", "In3": "3 In (1 at 2.95, 1 at 2.97 and 1 at 3.20 Å) and 4 Ba (1 at 3.61, 2 at 3.68 and 1 at 3.79 Å)", "N1 and N2": "6 Ba (4 at 2.41 to 2.77 and 2 at 3.19 to 3.20 Å) [NBa₆ octahedron, uneven bonds, angles 78 to 107°]", "N3, N5 and N6": "1 Cu at 1.85 to 1.87 Å and 5 Ba at 2.63 to 2.97 Å [NCuBa₅ octahedron, uneven bonds, angles 80 to 105°]", "N4": "6 Ba at 2.66 to 2.96 Å [NBa₆ octahedron, uneven bonds, angles 84 to 96°]"}, "shortest_distances_of_other_pairs_Å": {"Cu–Cu": 3.91}, "lowest_mixture_of_other_formulas": [{"formula": "Ba12N7", "space_group": "P2/m", "share_of_atoms": 0.422, "formation_energy_eV_per_atom": -0.672, "structure_is_from": "our own calculations"}, {"formula": "Ba6In5N", "space_group": "R-3c", "share_of_atoms": 0.356, "formation_energy_eV_per_atom": -0.642, "structure_is_from": "the Materials Project"}, {"formula": "BaCuN", "space_group": "C2/c", "share_of_atoms": 0.222, "formation_energy_eV_per_atom": -0.521, "structure_is_from": "the Materials Project"}], "energy_above_that_mixture_meV_per_atom": 51}, "measured": ["Measured at an unlisted temperature: a = 9.322 Å, b = 8.009 Å, c = 21.651 Å and β = 102.26° (Yamane et al., Acta Crystallographica C, 2002; COD 2012637). The relaxed volume is 0.7% smaller. In the measured cell, the relaxed fractional coordinates put every atom within 0.30 Å of its measured place. One Ba atom's 12 nearest Ba in the measured crystal lie at a mean of 3.90 Å, and in the relaxed one the same atoms lie at a mean of 4.06 Å. Either the calculation or the measurement may be at fault, since published coordinates are often much less sure than the cell.", "Measured on Cu2Ba14In4N7 (monoclinic, C2/m): density 5.481 g/cm³ (single crystal, from X-ray cell).", "Measured: volume 29.25 Å³/atom (293 K, diffraction)."], "notes_on_the_results": {"notes": ["DFT reaches this structure both by itself and after a learned potential has taken the relaxation's first steps. No distortion of lower symmetry was looked for, except any that an order of spins or orbitals brings, so the crystal may be unstable against one.", "The states at the Fermi level are averaged over about 0.1 eV. Its bands overlap so little that this average may be what gives it most of them, so they and the Sommerfeld coefficient are only rough.", "Through their 1 to 6 N, Ba2 to Ba12 each share edges with 0 to 12 Ba, and corners with 4 to 11 Ba (Ba–N–Ba 83 to 179°). That count leaves out Cu and In.", "The relaxed crystal is itself among the listed phases, one from the Materials Project, and the Materials Project or the COD lists a sample in its space group.", "It has no gap, as the valence and conduction bands overlap, by at least 0.04 eV.", "Its bands, in r²SCAN+rVV10, touch or overlap only slightly, and that functional can close a real gap."], "on_the_method": {"known_error": "On compounds with a large volume per atom in our tests, it missed measured formation enthalpies by 0.06 eV per atom and volumes by 1.7% on average. Its competing phases and elements may have used any of our builds. Put on one zero, their energies agreed within 0.13 meV per atom in nine of ten, but about one magnetic run in fifty ended in another state."}}, "run_times": {"relaxation_and_ground_state": ["The learned potential PET-MAD, first guess at the structure, which DFT may not use (54 atoms): 21 s on 4 vCPUs (AMD EPYC).", "r²SCAN+rVV10 single point, 16 runs: from 33 s (54 atoms, 32 k-points, light settings) to 8.6 min (108 atoms, 25 k-points, spin-polarised, light settings) on 16 vCPUs (AMD EPYC), summing to 54 min.", "r²SCAN+rVV10 relaxation, 4 runs (spin-polarised): from 2.4 min (54 atoms, 12 k-points, 6 steps) to 6.3 min (108 atoms, 16 k-points, 5 steps) on 16 vCPUs (AMD EPYC), summing to 17 min.", "r²SCAN+rVV10 single point with band energies, 2 runs (108 atoms, 36 k-points, spin-polarised): 11 min (bands at 30 k-points) and 17 min (bands at 62 k-points) on 16 vCPUs (AMD EPYC).", "Together these used 26 vCPU-hours."]}}